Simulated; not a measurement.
{"formula": "Ba2CoWO6", "space_group": "Fm-3m", "property": "formation and cohesive energy", "units": {"formation energy": "eV per atom", "cohesive energy": "eV per atom"}, "notes": ["The measured volume is a single paper's, mostly at room temperature, and other papers' can differ from it by 1 or 2%.", "These energies are for 0 K, without zero-point motion, and without spin–orbit coupling unless their method names it.", "The starting structure is a measured one from the Crystallography Open Database, with 10 atoms in the primitive cell.", "The ground states with a U are in r²SCAN+U (U = 2.3 eV on Co and 3 eV on W) and PBE+U (U = 3.32 eV on Co and 6.2 eV on W).", "Each ground state has the lowest of a few collinear magnetic orders, which needn't be the real crystal's.", "A method without structure_from relaxed the crystal itself. Its time sums all of its runs on this crystal, with any search of magnetic orders. A method with structure_from starts from that ground state, whose runs its time leaves out, and so does one with relaxed_again_from, which then relaxes the crystal by its own method. Runs on elements and free atoms, which many crystals share, are mostly left out too. Machines differ, so like runs' times can differ severalfold. K-points are counted before symmetry."], "notes_on_several_methods": [{"methods": ["LDA", "PBE", "PBEsol", "PBE+D3"], "note": "The ground state's runs didn't search the filling of the open d or f shell, so a state of lower energy, perhaps with a gap, may have been missed."}], "calculated": {"the local density approximation": [{"method": "LDA", "program": "dft", "notes": ["Its PAW files were made for PBE, and in tests two programs' LDA formation energies typically differed by 0.01 eV per atom, and by 0.02 in oxides."], "values": {"formation energy": -2.644}, "volume_above_measured_percent": -6.5, "magnetic_order": "antiferromagnetic", "vCPU_hours": 1.0, "longest_run": "LDA single point (20 atoms, 512 k-points, spin-polarised): 49 s on 16 vCPUs (Intel Xeon)"}], "GGAs": [{"method": "BLYP", "program": "dft", "values": {"formation energy": -2.415}, "volume_above_measured_percent": 6.1, "magnetic_order": "antiferromagnetic", "vCPU_hours": 5.6, "longest_run": "BLYP single point (20 atoms, 392 k-points, spin-polarised): 3.8 min on 16 vCPUs (AMD EPYC)"}, {"method": "PBE", "program": "dft", "values": {"formation energy": -2.298}, "volume_above_measured_percent": 1.7, "magnetic_order": "antiferromagnetic", "vCPU_hours": 2.9, "longest_run": "PBE relaxation (20 atoms, 196 k-points, spin-polarised, 8 steps): 5.2 min on 16 vCPUs (AMD EPYC)"}, {"method": "PBEsol", "program": "dft", "values": {"formation energy": -2.387}, "volume_above_measured_percent": -3.4, "magnetic_order": "antiferromagnetic", "vCPU_hours": 0.95, "longest_run": "PBEsol single point (40 atoms, 256 k-points, spin-polarised): 66 s on 16 vCPUs (AMD EPYC)"}, {"method": "revPBE", "program": "dft", "values": {"formation energy": -2.143}, "volume_above_measured_percent": 4.3, "magnetic_order": "antiferromagnetic", "vCPU_hours": 2.2, "longest_run": "revPBE relaxation (20 atoms, 64 k-points, spin-polarised, 7 steps): 90 s on 16 vCPUs (AMD EPYC)"}, {"method": "RPBE", "program": "dft", "values": {"formation energy": -2.13}, "volume_above_measured_percent": 5.3, "magnetic_order": "antiferromagnetic", "vCPU_hours": 6.4, "longest_run": "RPBE relaxation (20 atoms, 392 k-points, spin-polarised, 6 steps): 6.8 min on 16 vCPUs (AMD EPYC)"}], "GGAs with dispersion forces": [{"method": "PBE+D3", "program": "dft", "values": {"formation energy": -2.372}, "volume_above_measured_percent": -0.5, "magnetic_order": "antiferromagnetic", "vCPU_hours": 3.8, "longest_run": "PBE+D3 relaxation (20 atoms, 196 k-points, spin-polarised, 6 steps): 7.0 min on 16 vCPUs (Intel Xeon)"}, {"method": "revPBE+D3", "program": "dft", "values": {"formation energy": -2.282}, "volume_above_measured_percent": 0.1, "magnetic_order": "antiferromagnetic", "vCPU_hours": 2.7, "longest_run": "revPBE+D3 relaxation (20 atoms, 64 k-points, spin-polarised, 7 steps): 5.2 min on 16 vCPUs (Intel Xeon)"}], "meta-GGAs": [{"method": "r²SCAN", "program": "dft", "values": {"formation energy": -2.618, "cohesive energy": 6.0}, "volume_above_measured_percent": -0.2, "magnetic_order": "ferromagnetic", "vCPU_hours": 2.6, "longest_run": "r²SCAN relaxation (20 atoms, 72 k-points, spin-polarised, 6 steps): 3.6 min on 16 vCPUs (AMD EPYC)", "notes_on_the_results": {"notes": ["Its formation energy is from bcc Ba (space group Im-3m), ferromagnetic fcc Co (space group Fm-3m, lower in r²SCAN than its usual form), bcc W (space group Im-3m) and O₂ molecules."]}}, {"method": "r²SCAN+D3", "program": "dft", "values": {"formation energy": -2.657}, "volume_above_measured_percent": -1.1, "magnetic_order": "ferromagnetic", "vCPU_hours": 6.4, "longest_run": "r²SCAN+D3 relaxation (20 atoms, 196 k-points, spin-polarised, 2 steps): 6.0 min on 16 vCPUs (Intel Xeon)"}, {"method": "r²SCAN+D4", "program": "dft", "values": {"formation energy": -2.658}, "volume_above_measured_percent": -0.9, "magnetic_order": "antiferromagnetic", "vCPU_hours": 0.96, "longest_run": "r²SCAN+D4 relaxation (20 atoms, 108 k-points, spin-polarised, 6 steps): 39 s on 16 vCPUs (AMD EPYC)"}, {"method": "r²SCAN+rVV10", "program": "dft", "values": {"formation energy": -2.688, "cohesive energy": 6.18}, "volume_above_measured_percent": -1.4, "magnetic_order": "antiferromagnetic", "vCPU_hours": 3.1, "longest_run": "r²SCAN+rVV10 relaxation (20 atoms, 108 k-points, spin-polarised, 6 steps): 2.5 min on 16 vCPUs (AMD EPYC)", "notes_on_the_results": {"notes": ["Its formation energy is from bcc Ba (space group Im-3m), ferromagnetic fcc Co (space group Fm-3m, lower in r²SCAN+rVV10 than its usual form), bcc W (space group Im-3m) and O₂ molecules."]}}, {"method": "r²SCAN+rVV10, corrected for spin–orbit coupling", "program": "dft", "structure_from": "r²SCAN+rVV10", "spin_orbit_shift_from": {"formation energy": "r²SCAN+rVV10+SOC"}, "values": {"formation energy": -2.682}, "vCPU_hours": 0.53, "longest_run": "r²SCAN+rVV10+SOC single point with band energies (20 atoms, 36 k-points, bands at 10 k-points): 2.0 min on 16 vCPUs (AMD EPYC)", "notes_on_the_results": {"notes": ["Its formation energy is from bcc Ba (space group Im-3m), ferromagnetic fcc Co (space group Fm-3m, lower in r²SCAN+rVV10 than its usual form), bcc W (space group Im-3m) and O₂ molecules."]}}, {"method": "r²SCAN, corrected for spin–orbit coupling", "program": "dft", "structure_from": "r²SCAN", "spin_orbit_shift_from": {"formation energy": "r²SCAN+SOC"}, "values": {"formation energy": -2.612}, "vCPU_hours": 0.24, "longest_run": "r²SCAN+SOC single point with band energies (10 atoms, 108 k-points, bands at 14 k-points): 53 s on 16 vCPUs (AMD EPYC)", "notes_on_the_results": {"notes": ["Its formation energy is from bcc Ba (space group Im-3m), ferromagnetic fcc Co (space group Fm-3m, lower in r²SCAN than its usual form), bcc W (space group Im-3m) and O₂ molecules."]}}], "functionals with a Hubbard U": [{"method": "PBE+U", "program": "dft", "is_fitted_to_such_measurements": true, "notes": ["The reference energies of O₂, F₂, Cl₂ and each metal with a U, and most values of U, were fitted to measured formation enthalpies, which may have included this crystal's."], "values": {"formation energy": -2.54}, "volume_above_measured_percent": 3.2, "magnetic_order": "antiferromagnetic", "vCPU_hours": 2.0, "longest_run": "PBE+U relaxation (10 atoms, 4×4×4 k-mesh, spin-polarised, 15 steps): 2.9 min on 4 vCPUs (AMD EPYC)"}, {"method": "r²SCAN+U", "program": "dft", "is_fitted_to_such_measurements": true, "notes": ["The formation energy isn't corrected for the coupling, since this method fits the reference for elemental W to measurements.", "The reference energies of O₂, F₂, Cl₂ and each metal with a U, and most values of U, were fitted to measured formation enthalpies, which may have included this crystal's."], "values": {"formation energy": -2.63}, "volume_above_measured_percent": 0.7, "magnetic_order": "antiferromagnetic", "vCPU_hours": 1.8, "longest_run": "r²SCAN+U relaxation (20 atoms, 200 k-points, spin-polarised, 3 steps): 2.0 min on 16 vCPUs (AMD EPYC)"}], "hybrid functionals": [{"method": "B3LYP", "program": "dft", "values": {"formation energy": -2.639}, "volume_above_measured_percent": 3.5, "magnetic_order": "ferromagnetic, undecided", "vCPU_hours": 13, "longest_run": "B3LYP relaxation (20 atoms, 32 k-points, spin-polarised, 6 steps): 22 min on 16 vCPUs (Intel Xeon)"}, {"method": "HSE06", "program": "dft", "values": {"formation energy": -2.515}, "volume_above_measured_percent": -0.1, "magnetic_order": "ferromagnetic, undecided", "vCPU_hours": 10, "longest_run": "HSE06 relaxation (20 atoms, 32 k-points, spin-polarised, 5 steps): 11 min on 16 vCPUs (AMD EPYC)"}, {"method": "HSE06+D3", "program": "dft", "values": {"formation energy": -2.606}, "volume_above_measured_percent": -2.9, "magnetic_order": "antiferromagnetic", "vCPU_hours": 7.3, "longest_run": "HSE06+D3 relaxation (20 atoms, 32 k-points, spin-polarised, 6 steps): 6.1 min on 16 vCPUs (AMD EPYC)"}, {"method": "HSEsol", "program": "dft", "values": {"formation energy": -2.628}, "volume_above_measured_percent": -3.1, "magnetic_order": "ferromagnetic, undecided", "vCPU_hours": 16, "longest_run": "HSEsol relaxation (20 atoms, 32 k-points, spin-polarised, 6 steps): 32 min on 16 vCPUs (Intel Xeon)"}, {"method": "PBE0", "program": "dft", "values": {"formation energy": -2.538}, "volume_above_measured_percent": -0.1, "magnetic_order": "ferromagnetic, undecided", "vCPU_hours": 11, "longest_run": "PBE0 relaxation (20 atoms, 32 k-points, spin-polarised, 5 steps): 20 min on 16 vCPUs (Intel Xeon)"}, {"method": "r²SCAN0", "program": "dft", "values": {"formation energy": -2.778}, "volume_above_measured_percent": -1.0, "magnetic_order": "ferromagnetic, undecided", "vCPU_hours": 12, "longest_run": "r²SCAN0 relaxation (20 atoms, 32 k-points, spin-polarised, 6 steps): 16 min on 16 vCPUs (AMD EPYC)", "notes_on_the_results": {"notes": ["Its formation energy is from bcc Ba (space group Im-3m), hcp Co (space group P6_3/mmc, antiferromagnetic in the lowest state that our search found in r²SCAN0, unlike the real metal), bcc W (space group Im-3m) and O₂ molecules."]}}, {"method": "r²SCANh", "program": "dft", "values": {"formation energy": -2.671}, "volume_above_measured_percent": -0.4, "magnetic_order": "ferromagnetic, undecided", "vCPU_hours": 12, "longest_run": "r²SCANh relaxation (20 atoms, 32 k-points, spin-polarised, 5 steps): 11 min on 16 vCPUs (AMD EPYC)"}, {"method": "HSE06, corrected for spin–orbit coupling", "program": "dft", "structure_from": "HSE06", "spin_orbit_shift_from": {"formation energy": "r²SCAN+SOC"}, "values": {"formation energy": -2.51}, "vCPU_hours": 0.18, "longest_run": "r²SCAN+SOC single point with band energies (10 atoms, 108 k-points, bands at 14 k-points): 40 s on 16 vCPUs (AMD EPYC)"}]}}